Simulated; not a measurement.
{"formula": "K3Na2InBr6", "space_group": "C2/m", "property": "spin–orbit splittings at the band edges", "method": {"name": "r²SCAN with spin–orbit coupling", "program": "dft", "known_error": "In our tests on 11 semiconductors with no atom heavier than tellurium, r²SCAN's split-off energies were typically 5% under the measured ones (in Carrier and Wei, arXiv:cond-mat/0403409), while its gaps are usually too narrow, and its spin splittings have had only one test against measurement (Sakano et al., arXiv:1205.3005)."}, "notes": ["The bands, and so the gap, were made self-consistent with spin–orbit coupling, with no atom moved.", "The crystal has an inversion, which with time reversal keeps every level twofold, so no band's spins are split.", "Coordinates of k are in the reciprocal axes of the conventional cell.", "The remaining notes are on the crystal's structure and ground state.", "The gap of a halide in r²SCAN+rVV10 is typically 25 to 35% too narrow, by our tests."], "structure": {"cell": {"a": 19.425, "b": 4.475, "c": 9.029, "beta": 102.24}, "sites": [["K", "2a", 0, 0, 0], ["K", "4i", 0.3385, 0, 0.6634], ["Na", "4i", 0.3285, 0, 0.1573], ["In", "2c", 0, 0, 0.5], ["Br", "4i", 0.1702, 0, 0.6088], ["Br", "4i", 0.1716, 0, 0.0739], ["Br", "4i", 0.4881, 0, 0.2396]], "relaxed_in": "r²SCAN+rVV10", "starting_structure": "a calculated one from the Alexandria database"}, "values": {"r²SCAN_gap_without_the_coupling_eV": 3.36, "r²SCAN_gap_with_the_coupling_eV": 3.33, "valence_top_at": "zone-boundary point k = (0, 0, 0.5)", "conduction_bottom_at": "zone-boundary point k = (1, 0, −0.5)", "valence_spin_splitting_meV": 0, "valence_spin_splitting_coefficient_α_eV_Å": 0, "conduction_spin_splitting_meV": 0, "conduction_spin_splitting_coefficient_α_eV_Å": 0}, "ground_state": {"method": "r²SCAN+rVV10", "program": "dft", "energy_above_hull_meV_per_atom": 33, "magnetic_order": "none"}, "notes_on_the_results": {"notes": ["Without the coupling, neither edge is a threefold level that lies clear of the other bands, so no split-off energy is given."]}, "run_times": {"this_property": ["r²SCAN single point, 2 runs (12 atoms): 8 s (24 k-points) and 23 s (108 k-points) on 4 vCPUs (Intel Xeon).", "r²SCAN single point with band energies (12 atoms, 24 k-points, bands at 79 k-points): 6 s on 16 vCPUs (AMD EPYC).", "r²SCAN single point with band energies (12 atoms, 24 k-points, bands at 21 k-points): 8 s on 4 vCPUs (Intel Xeon).", "r²SCAN+SOC single point with band energies (12 atoms, 24 k-points, with a search for the band edges over many further k-points): 12 s on 16 vCPUs (Intel Xeon).", "Together these used 7.4 vCPU-minutes."]}}